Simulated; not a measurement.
{"formula": "Bi2Te2O5(TeO3)2", "space_group": "P2_1/c", "property": "Seebeck coefficient against doping and temperature", "of": {"carriers": "electrons"}, "method": {"name": "Boltzmann equation at a constant relaxation time, on r²SCAN's bands with spin–orbit coupling", "program": "The DFT code and BoltzTraP2 26.3.1", "known_error": "In our only tests with gaps over 1 eV in r²SCAN, on three oxides and TiCoSb, whose gaps reach 2.2 eV, it fell short of all 14 measured coefficients, typically by a third. Our checks add no k-points between the lines that a note describes, so a value can occasionally be off by several times what they show, above all where many bands cross near an edge, as in a supercell."}, "notes": ["Each mass is that of one parabolic band with as many electrons and the same conductivity or Seebeck coefficient.", "The values without an axis are for grains of all orientations side by side. In so low a symmetry the axes are the conductivity's principal ones, which are found anew at each doping and temperature.", "While one sign of carrier conducts, the coefficient depends on how the relaxation time changes with energy, and not on its length. The second set of values has scattering in proportion to the density of states, which in doped crystals missed measurements by more, nearly always falling short, and sometimes had the wrong sign.", "The highest power factor is sought among the dopings of 10¹⁷ to 10²¹ per cm³ that give the coefficient the carriers' own sign, and leave the Fermi level within 0.5 eV of the gap.", "Doping only moves the Fermi level in the static crystal's bands, which is crude at 10²¹ per cm³. Phonon drag and polarons are left out, and whether the crystal can be so doped or so heated isn't calculated.", "The remaining notes are on the crystal's structure and ground state.", "Without spin–orbit coupling, the gap in r²SCAN of a compound of Pb, Bi or Po can be far wider than the real one, as it is in PbTe and Bi₂Te₃.", "With spin–orbit coupling a gap in r²SCAN is usually too narrow, so it needn't be nearer the real one than the gap without."], "caution": "Some of these results are doubtful; see the notes after them.", "structure": {"cell": {"a": 7.019, "b": 8.015, "c": 19.64, "beta": 105.76}, "sites": [["Bi", "4e", 0.143, 0.1183, 0.0778], ["Bi", "4e", 0.347, 0.6106, 0.915], ["Te", "4e", 0.0351, 0.1643, 0.2542], ["Te", "4e", 0.1827, 0.6431, 0.0722], ["Te", "4e", 0.3395, 0.1197, 0.926], ["Te", "4e", 0.4874, 0.0846, 0.7424], ["O", "4e", 0.0571, 0.6762, 0.9702], ["O", "4e", 0.0637, 0.6466, 0.3444], ["O", "4e", 0.0991, 0.0717, 0.958], ["O", "4e", 0.2062, 0.5226, 0.7666], ["O", "4e", 0.2077, 0.154, 0.7493], ["O", "4e", 0.2439, 0.169, 0.3925], ["O", "4e", 0.321, 0.6544, 0.5836], ["O", "4e", 0.3673, 0.519, 0.0373], ["O", "4e", 0.3856, 0.6033, 0.1885], ["O", "4e", 0.4616, 0.1724, 0.0218], ["O", "4e", 0.4765, 0.224, 0.6649]], "relaxed_in": "r²SCAN", "starting_structure": "a measured one from the Crystallography Open Database"}, "values": {"net_doping_per_cm3": [1e+18, 1e+19, 1e+20, 1e+21], "seebeck_coefficient_microvolt_per_K": {"300 K": [-686, -488, -290, -104], "600 K": [-743, -545, -346, -148], "900 K": [-771, -573, -374, -174]}, "seebeck_coefficient_with_scattering_by_density_of_states_microvolt_per_K": {"300 K": [-662, -464, -269, -97], "600 K": [-743, -545, -347, -158], "900 K": [-781, -582, -384, -189]}, "seebeck_coefficient_by_axis_microvolt_per_K": {"best conducting": {"300 K": [-701, -502, -304, -97], "600 K": [-731, -533, -334, -178], "900 K": [-795, -597, -398, -197]}, "second": {"300 K": [-713, -514, -317, -125], "600 K": [-772, -574, -376, -126], "900 K": [-755, -556, -357, -155]}, "third": {"300 K": [-634, -436, -238, null], "600 K": [null, null, null, null], "900 K": [null, null, null, null]}}, "conductivity_over_relaxation_time_1e18_per_ohm_m_s": {"300 K": [0.004, 0.04, 0.39, 3.2], "600 K": [0.0029, 0.029, 0.29, 2.6], "900 K": [0.0024, 0.024, 0.24, 2.2]}, "conductivity_over_relaxation_time_by_axis_1e18_per_ohm_m_s": {"best conducting": {"300 K": [0.0048, 0.048, 0.48, 4.3], "600 K": [0.0036, 0.036, 0.35, 3.4], "900 K": [0.0033, 0.033, 0.32, 3.2]}, "second": {"300 K": [0.0037, 0.037, 0.37, 3.6], "600 K": [0.0035, 0.035, 0.35, 3.0], "900 K": [0.0027, 0.027, 0.27, 2.3]}, "third": {"300 K": [0.0034, 0.034, 0.31, null], "600 K": [null, null, null, null], "900 K": [null, null, null, null]}}, "fermi_level_above_the_conduction_band_bottom_eV": {"300 K": [-0.15, -0.1, -0.03, 0.05], "600 K": [-0.35, -0.24, -0.12, 0.02], "900 K": [-0.57, -0.39, -0.21, -0.01]}, "conductivity_mass_in_electron_masses": {"300 K": [7.1, 7.1, 7.3, 8.9], "600 K": [9.6, 9.6, 9.7, 11], "900 K": [12, 12, 12, 13]}, "seebeck_mass_in_electron_masses": {"300 K": [4.4, 4.4, 4.4, 3.8], "600 K": [3.5, 3.5, 3.4, 3.0], "900 K": [2.9, 2.9, 2.8, 2.5]}, "highest_power_factor_over_relaxation_time_1e10_W_per_m_K2_s": {"300 K": 4.4, "600 K": 6.0, "900 K": 6.7}, "doping_at_that_power_factor_per_cm3": {"300 K": 4e+20, "600 K": 6e+20, "900 K": 8e+20}, "seebeck_coefficient_at_that_power_factor_microvolt_per_K": {"300 K": -179, "600 K": -188, "900 K": -191}, "gap_of_these_bands_eV": 3.05}, "ground_state": {"method": "r²SCAN", "program": "dft", "energy_above_hull_meV_per_atom": 0, "magnetic_order": "none"}, "notes_on_the_results": {"notes": ["The electrons are so heavy that they may hop rather than move in bands, which the calculation assumes.", "The bands have a gap of 3.05 eV, against a gap of 3.32 eV without spin–orbit coupling.", "The sums count the calculated bands' states within 1.2 eV of the band edges, with BoltzTraP2's limit on the Fermi function's argument (fd._FD_XMAX) set to 60. For the second set, our script finds the mean squared velocity at each energy in bins of 0.005 meV, on up to eight randomly shifted k-meshes.", "BoltzTraP2 interpolated the bands from 385 k-points that symmetry leaves distinct, and misses further points near the edges by about 2 meV. The crystal's lattice planes lie up to 18.9 Å apart, so each k-point near a band edge was put on a line of 16 across the zone, at right angles to those planes. As a check, the sums were repeated with lines of half as many, and with a Fourier series that is smoother from one line to the next, each time with other random shifts. That changes the given tables of Seebeck coefficients and conductivities by 4% or less, with a coefficient's size taken as at least 86 μV/K and at most 500. Any that it changes by over 5%, or doesn't give, is null, as is an axis's coefficient wherever its conductivity is. So is any mass or power factor that rests on one, or itself changes by over 10%, or whose best doping isn't settled.", "The remaining notes are on the crystal's structure and ground state.", "The ground state's band edges weren't searched for again with spin–orbit coupling, so its gap with that may be too wide."]}, "run_times": {"this_property": ["r²SCAN+SOC single point with band energies, 2 runs (68 atoms, 12 k-points): 3.4 min (bands at 51 k-points) and 5.2 min (bands at 15 k-points) on 16 vCPUs.", "r²SCAN+SOC single point with band energies, 6 runs (68 atoms, 12 k-points): from 7.2 min to 20 min (both of those: bands at 59 k-points) on 16 vCPUs (Intel Xeon), summing to 72 min.", "BoltzTraP2, band interpolation and Boltzmann transport, 3 runs (68 atoms, 41 bands): from 22 s (197 irreducible k-points) to 78 s (385 irreducible k-points) on 4 vCPUs (AMD EPYC), summing to 2.5 min.", "Together these used 22 vCPU-hours."]}}